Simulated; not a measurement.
{"material": "amorphous Ti₀.₇Y₀.₃O₁.₈₅ on GaN", "family": "amorphous insulators on GaN and silicon carbide", "design": {"channel": "GaN", "host": "Ti", "guest": "Y", "share": 0.3, "nitrogen": 0}, "what": "one periodic stack of amorphous Ti₀.₇Y₀.₃O₁.₈₅ and GaN(0001), with two interfaces", "formula": "Ga120Ti28Y12H18N120O83", "method": "Quenched from the melt with the learned potential PET-MAD, and partly relaxed in r²SCAN with the channel's inner planes held. The barriers use this stack's line-up, HSE06 edges for the channel, and dielectric-dependent PBE0 edges for the vibrating glass. The channel is two mirrored halves, whose backs are capped with hydrogen and face each other across a gap.", "check_against_measurements": {"summary": "Barriers for holes were compared with 18 photoemission values from three groups, mostly of simple oxides on GaN. A change of insulator within one group's values was 0.63 eV off, against 1.03 eV for predicting no change, but among the metal oxides alone it was hardly better than predicting no change. Barriers for electrons failed the same check (1.6 eV off, no better than no change), and oxynitrides, the interface's own dipole and the other properties are unchecked.", "properties": {"barrier for holes": {"bar": "missed, with an error in a change of 0.63 eV, where 0.5 was allowed and predicting no change gives 1.03", "least_change_taken_as_resolved": "0.65 eV"}}, "failed": {"barrier for electrons": "an error in a change of 1.63 eV, against a bar of 0.50 and 1.60 for predicting no change"}}, "known_limit": "Against 12 measured cases on GaN and SiC, ten of this method's conduction edges were within about 0.8 eV, as often high as low. MgO's was about 3 eV too low, and that of an oxide of Al and Ti 1.5 eV too high. So a change in the barrier for electrons between insulators was no better than predicting none.", "caveats": ["By our own rule, a cell is partly crystallised if its cations' strongest Bragg peak is over half a perfect crystal's. Glassy ones have 0.15 to 0.4 of it, and some lie between.", "The hybrid's gaps of these glasses can miss those of real films by about 2 eV either way. Silica's is 9.9 eV against a measured 8.9 (Afanas'ev and Stesmans, 2000), and MgO's barriers on GaN are 2.3 eV for holes and 0.1 for electrons, against a measured 1.2 and 2.8 (Supardan and colleagues, 2019)."], "against_photoemission": "This very pair wasn't compared. In the check's TiO₂ on GaN, the insulator's conduction edge over the channel's valence edge is 0.53 eV above one group's measured value, and the barrier for holes is 0.34 eV above one group's measured value. This design may miss by another amount.", "quench_ps": 13.8, "partly_crystallised": false, "strongest_bragg_peak_of_the_cations": 0.179, "barriers_ev": {"electrons": 0.95, "holes": 0.799}, "r2scan_gap_at_one_k_point_ev": 2.426, "largest_force_left_ev_angstrom": 0.075, "structure_from_learned_potential": {"lattice_angstrom": [[9.567, 5.524, 0.0], [-9.567, 5.524, 0.0], [0.0, 0.0, 46.505]], "sites_fractional": [["Ga", 0.0018, 0.5006, 0.6031], ["Ga", 0.1697, 0.8357, 0.6041], ["Ga", 0.0008, 0.9978, 0.6023], ["Ga", 0.1703, 0.3368, 0.6016], ["Ga", 0.3372, 0.6673, 0.6014], ["Ga", 0.3384, 0.1669, 0.6022], ["Ga", 0.5066, 0.5009, 0.6009], ["Ga", 0.6662, 0.8346, 0.6052], ["Ga", 0.4993, 0.9978, 0.6035], ["Ga", 0.6681, 0.3346, 0.6031], ["Ga", 0.8395, 0.6695, 0.605], ["Ga", 0.8349, 0.1672, 0.6047], ["N", 0.1684, 0.6676, 0.5903], ["N", 0.3349, 0.9996, 0.5889], ["N", 0.1698, 0.1676, 0.5897], ["N", 0.3386, 0.5007, 0.5881], ["N", 0.5027, 0.8347, 0.5889], ["N", 0.5036, 0.3329, 0.5886], ["N", 0.6732, 0.6713, 0.5906], ["N", 0.8339, 0.0012, 0.5902], ["N", 0.6673, 0.1662, 0.5905], ["N", 0.8343, 0.5014, 0.5897], ["N", 0.0035, 0.8332, 0.5891], ["N", 0.0009, 0.3328, 0.5895], ["Ga", 0.1665, 0.6671, 0.5477], ["Ga", 0.3333, 0.9993, 0.5474], ["Ga", 0.1671, 0.1666, 0.5475], ["Ga", 0.3339, 0.5001, 0.5467], ["Ga", 0.5012, 0.8339, 0.5474], ["Ga", 0.5004, 0.3329, 0.5469], ["Ga", 0.6686, 0.6683, 0.548], ["Ga", 0.833, 0.0002, 0.548], ["Ga", 0.6668, 0.1664, 0.548], ["Ga", 0.8332, 0.5006, 0.5478], ["Ga", 0.0004, 0.8329, 0.5475], ["Ga", 0.9996, 0.3329, 0.5475], ["N", 0.0, 0.5, 0.5337], ["N", 0.1667, 0.8333, 0.5337], ["N", 0.0, 0.0, 0.5337], ["N", 0.1667, 0.3333, 0.5337], ["N", 0.3333, 0.6667, 0.5337], ["N", 0.3333, 0.1667, 0.5337], ["N", 0.5, 0.5, 0.5337], ["N", 0.6667, 0.8333, 0.5337], ["N", 0.5, 0.0, 0.5337], ["N", 0.6667, 0.3333, 0.5337], ["N", 0.8333, 0.6667, 0.5337], ["N", 0.8333, 0.1667, 0.5337], ["Ga", 0.0, 0.5, 0.4916], ["Ga", 0.1667, 0.8333, 0.4916], ["Ga", 0.0, 0.0, 0.4916], ["Ga", 0.1667, 0.3333, 0.4916], ["Ga", 0.3333, 0.6667, 0.4916], ["Ga", 0.3333, 0.1667, 0.4916], ["Ga", 0.5, 0.5, 0.4916], ["Ga", 0.6667, 0.8333, 0.4916], ["Ga", 0.5, 0.0, 0.4916], ["Ga", 0.6667, 0.3333, 0.4916], ["Ga", 0.8333, 0.6667, 0.4916], ["Ga", 0.8333, 0.1667, 0.4916], ["N", 0.1667, 0.6667, 0.4779], ["N", 0.3333, 1.0, 0.4779], ["N", 0.1667, 0.1667, 0.4779], ["N", 0.3333, 0.5, 0.4779], ["N", 0.5, 0.8333, 0.4779], ["N", 0.5, 0.3333, 0.4779], ["N", 0.6667, 0.6667, 0.4779], ["N", 0.8333, 1.0, 0.4779], ["N", 0.6667, 0.1667, 0.4779], ["N", 0.8333, 0.5, 0.4779], ["N", 0.0, 0.8333, 0.4779], ["N", 1.0, 0.3333, 0.4779], ["Ga", 0.1667, 0.6667, 0.4358], ["Ga", 0.3333, 1.0, 0.4358], ["Ga", 0.1667, 0.1667, 0.4358], ["Ga", 0.3333, 0.5, 0.4358], ["Ga", 0.5, 0.8333, 0.4358], ["Ga", 0.5, 0.3333, 0.4358], ["Ga", 0.6667, 0.6667, 0.4358], ["Ga", 0.8333, 1.0, 0.4358], ["Ga", 0.6667, 0.1667, 0.4358], ["Ga", 0.8333, 0.5, 0.4358], ["Ga", 0.0, 0.8333, 0.4358], ["Ga", 1.0, 0.3333, 0.4358], ["N", 0.0, 0.5, 0.422], ["N", 0.1667, 0.8333, 0.422], ["N", 0.0, 0.0, 0.422], ["N", 0.1667, 0.3333, 0.422], ["N", 0.3333, 0.6667, 0.422], ["N", 0.3333, 0.1667, 0.422], ["N", 0.5, 0.5, 0.422], ["N", 0.6667, 0.8333, 0.422], ["N", 0.5, 0.0, 0.422], ["N", 0.6667, 0.3333, 0.422], ["N", 0.8333, 0.6667, 0.422], ["N", 0.8333, 0.1667, 0.422], ["Ga", 0.0, 0.5, 0.3799], ["Ga", 0.1667, 0.8333, 0.3799], ["Ga", 0.0, 0.0, 0.3799], ["Ga", 0.1667, 0.3333, 0.3799], ["Ga", 0.3333, 0.6667, 0.3799], ["Ga", 0.3333, 0.1667, 0.3799], ["Ga", 0.5, 0.5, 0.3799], ["Ga", 0.6667, 0.8333, 0.3799], ["Ga", 0.5, 0.0, 0.3799], ["Ga", 0.6667, 0.3333, 0.3799], ["Ga", 0.8333, 0.6667, 0.3799], ["Ga", 0.8333, 0.1667, 0.3799], ["N", 0.1667, 0.6667, 0.3662], ["N", 0.3333, 1.0, 0.3662], ["N", 0.1667, 0.1667, 0.3662], ["N", 0.3333, 0.5, 0.3662], ["N", 0.5, 0.8333, 0.3662], ["N", 0.5, 0.3333, 0.3662], ["N", 0.6667, 0.6667, 0.3662], ["N", 0.8333, 1.0, 0.3662], ["N", 0.6667, 0.1667, 0.3662], ["N", 0.8333, 0.5, 0.3662], ["N", 0.0, 0.8333, 0.3662], ["N", 1.0, 0.3333, 0.3662], ["H", 0.3333, 1.0, 0.3442], ["H", 0.1667, 0.1667, 0.3442], ["H", 0.3333, 0.5, 0.3442], ["H", 0.5, 0.8333, 0.3442], ["H", 0.6667, 0.6667, 0.3442], ["H", 0.6667, 0.1667, 0.3442], ["H", 0.8333, 0.5, 0.3442], ["H", 0.0, 0.8333, 0.3442], ["H", 1.0, 0.3333, 0.3442], ["Ga", 0.9911, 0.497, 0.0003], ["Ga", 0.1637, 0.83, 0.9998], ["Ga", 0.0013, 0.9978, 0.9993], ["Ga", 0.1627, 0.3322, 0.0002], ["Ga", 0.3308, 0.6685, 0.0011], ["Ga", 0.3279, 0.1631, 0.9996], ["Ga", 0.497, 0.503, 0.9983], ["Ga", 0.6653, 0.8375, 0.0007], ["Ga", 0.4961, 0.9979, 0.0006], ["Ga", 0.658, 0.3314, 0.0009], ["Ga", 0.8262, 0.6641, 0.9996], ["Ga", 0.8308, 0.1664, 0.001], ["N", 0.1599, 0.6626, 0.0136], ["N", 0.3293, 0.9973, 0.0141], ["N", 0.1641, 0.1655, 0.0138], ["N", 0.3303, 0.5003, 0.0133], ["N", 0.4972, 0.8336, 0.0147], ["N", 0.4924, 0.3336, 0.0131], ["N", 0.6622, 0.6689, 0.0136], ["N", 0.8369, 0.0022, 0.0136], ["N", 0.6628, 0.1651, 0.0141], ["N", 0.825, 0.4985, 0.0143], ["N", 0.9961, 0.8293, 0.013], ["N", 0.9967, 0.3332, 0.0141], ["Ga", 0.1658, 0.6662, 0.0557], ["Ga", 0.333, 0.9997, 0.0558], ["Ga", 0.1664, 0.1663, 0.0556], ["Ga", 0.3334, 0.4999, 0.0554], ["Ga", 0.4998, 0.8335, 0.0562], ["Ga", 0.4987, 0.3337, 0.0554], ["Ga", 0.6659, 0.6667, 0.0555], ["Ga", 0.8344, 0.0005, 0.0557], ["Ga", 0.6664, 0.1666, 0.056], ["Ga", 0.8324, 0.5001, 0.0559], ["Ga", 0.9995, 0.8327, 0.0554], ["Ga", 1.0, 0.3336, 0.0559], ["N", 0.0, 0.5, 0.0696], ["N", 0.1667, 0.8333, 0.0696], ["N", 0.0, 0.0, 0.0696], ["N", 0.1667, 0.3333, 0.0696], ["N", 0.3333, 0.6667, 0.0696], ["N", 0.3333, 0.1667, 0.0696], ["N", 0.5, 0.5, 0.0696], ["N", 0.6667, 0.8333, 0.0696], ["N", 0.5, 0.0, 0.0696], ["N", 0.6667, 0.3333, 0.0696], ["N", 0.8333, 0.6667, 0.0696], ["N", 0.8333, 0.1667, 0.0696], ["Ga", 0.0, 0.5, 0.1117], ["Ga", 0.1667, 0.8333, 0.1117], ["Ga", 0.0, 0.0, 0.1117], ["Ga", 0.1667, 0.3333, 0.1117], ["Ga", 0.3333, 0.6667, 0.1117], ["Ga", 0.3333, 0.1667, 0.1117], ["Ga", 0.5, 0.5, 0.1117], ["Ga", 0.6667, 0.8333, 0.1117], ["Ga", 0.5, 0.0, 0.1117], ["Ga", 0.6667, 0.3333, 0.1117], ["Ga", 0.8333, 0.6667, 0.1117], ["Ga", 0.8333, 0.1667, 0.1117], ["N", 0.1667, 0.6667, 0.1255], ["N", 0.3333, 1.0, 0.1255], ["N", 0.1667, 0.1667, 0.1255], ["N", 0.3333, 0.5, 0.1255], ["N", 0.5, 0.8333, 0.1255], ["N", 0.5, 0.3333, 0.1255], ["N", 0.6667, 0.6667, 0.1255], ["N", 0.8333, 1.0, 0.1255], ["N", 0.6667, 0.1667, 0.1255], ["N", 0.8333, 0.5, 0.1255], ["N", 0.0, 0.8333, 0.1255], ["N", 1.0, 0.3333, 0.1255], ["Ga", 0.1667, 0.6667, 0.1675], ["Ga", 0.3333, 1.0, 0.1675], ["Ga", 0.1667, 0.1667, 0.1675], ["Ga", 0.3333, 0.5, 0.1675], ["Ga", 0.5, 0.8333, 0.1675], ["Ga", 0.5, 0.3333, 0.1675], ["Ga", 0.6667, 0.6667, 0.1675], ["Ga", 0.8333, 1.0, 0.1675], ["Ga", 0.6667, 0.1667, 0.1675], ["Ga", 0.8333, 0.5, 0.1675], ["Ga", 0.0, 0.8333, 0.1675], ["Ga", 1.0, 0.3333, 0.1675], ["N", 0.0, 0.5, 0.1813], ["N", 0.1667, 0.8333, 0.1813], ["N", 0.0, 0.0, 0.1813], ["N", 0.1667, 0.3333, 0.1813], ["N", 0.3333, 0.6667, 0.1813], ["N", 0.3333, 0.1667, 0.1813], ["N", 0.5, 0.5, 0.1813], ["N", 0.6667, 0.8333, 0.1813], ["N", 0.5, 0.0, 0.1813], ["N", 0.6667, 0.3333, 0.1813], ["N", 0.8333, 0.6667, 0.1813], ["N", 0.8333, 0.1667, 0.1813], ["Ga", 0.0, 0.5, 0.2234], ["Ga", 0.1667, 0.8333, 0.2234], ["Ga", 0.0, 0.0, 0.2234], ["Ga", 0.1667, 0.3333, 0.2234], ["Ga", 0.3333, 0.6667, 0.2234], ["Ga", 0.3333, 0.1667, 0.2234], ["Ga", 0.5, 0.5, 0.2234], ["Ga", 0.6667, 0.8333, 0.2234], ["Ga", 0.5, 0.0, 0.2234], ["Ga", 0.6667, 0.3333, 0.2234], ["Ga", 0.8333, 0.6667, 0.2234], ["Ga", 0.8333, 0.1667, 0.2234], ["N", 0.1667, 0.6667, 0.2372], ["N", 0.3333, 1.0, 0.2372], ["N", 0.1667, 0.1667, 0.2372], ["N", 0.3333, 0.5, 0.2372], ["N", 0.5, 0.8333, 0.2372], ["N", 0.5, 0.3333, 0.2372], ["N", 0.6667, 0.6667, 0.2372], ["N", 0.8333, 1.0, 0.2372], ["N", 0.6667, 0.1667, 0.2372], ["N", 0.8333, 0.5, 0.2372], ["N", 0.0, 0.8333, 0.2372], ["N", 1.0, 0.3333, 0.2372], ["H", 0.3333, 1.0, 0.2591], ["H", 0.1667, 0.1667, 0.2591], ["H", 0.3333, 0.5, 0.2591], ["H", 0.5, 0.8333, 0.2591], ["H", 0.6667, 0.6667, 0.2591], ["H", 0.6667, 0.1667, 0.2591], ["H", 0.8333, 0.5, 0.2591], ["H", 0.0, 0.8333, 0.2591], ["H", 1.0, 0.3333, 0.2591], ["O", 0.383, 0.9214, 0.697], ["Y", 0.8356, 0.9924, 0.6713], ["O", 0.4539, 0.2642, 0.9102], ["O", 0.8736, 0.3692, 0.9084], ["O", 0.492, 0.945, 0.7534], ["O", 0.892, 0.7239, 0.8593], ["O", 0.1064, 0.0614, 0.9046], ["O", 0.0164, 0.181, 0.6937], ["O", 0.2596, 0.9853, 0.7412], ["O", 0.9382, 0.4685, 0.9621], ["O", 0.6514, 0.1546, 0.7253], ["O", 0.6667, 0.061, 0.8549], ["O", 0.7832, 0.4425, 0.7528], ["Ti", 0.307, 0.804, 0.935], ["O", 0.4838, 0.6918, 0.743], ["Y", 0.0049, 0.1585, 0.9316], ["O", 0.1395, 0.34, 0.904], ["Y", 0.1713, 0.1706, 0.6657], ["Ti", 0.6163, 0.7099, 0.7745], ["O", 0.1787, 0.858, 0.6441], ["O", 0.4975, 0.5234, 0.9586], ["O", 0.7921, 0.0624, 0.9088], ["O", 0.6486, 0.6158, 0.8098], ["O", 0.0019, 0.9957, 0.6417], ["Ti", 0.8356, 0.3431, 0.6598], ["Ti", 0.1205, 0.3443, 0.8651], ["Ti", 0.3628, 0.5014, 0.6573], ["O", 0.6336, 0.3045, 0.9611], ["O", 0.6598, 0.8521, 0.6444], ["O", 0.3189, 0.9764, 0.9185], ["O", 0.8933, 0.953, 0.8568], ["Ti", 0.4622, 0.147, 0.9358], ["Ti", 0.6294, 0.1741, 0.8258], ["O", 0.7296, 0.7786, 0.9147], ["O", 0.767, 0.8856, 0.8053], ["Ti", 0.0088, 0.8059, 0.6683], ["O", 0.6729, 0.9447, 0.704], ["O", 0.0091, 0.3441, 0.8079], ["Y", 0.0016, 0.6154, 0.747], ["O", 0.1957, 0.3555, 0.6413], ["Ti", 0.5788, 0.3719, 0.8826], ["O", 0.9797, 0.48, 0.6423], ["Ti", 0.5186, 0.3378, 0.6693], ["O", 0.1555, 0.3288, 0.9609], ["Ti", 0.0228, 0.9263, 0.875], ["O", 0.3598, 0.3493, 0.6838], ["O", 0.3283, 0.6847, 0.9616], ["Y", 0.2574, 0.1605, 0.816], ["Ti", 0.5849, 0.7572, 0.8939], ["O", 0.6327, 0.1545, 0.9193], ["Ti", 0.1426, 0.9577, 0.9344], ["O", 0.193, 0.6608, 0.9136], ["Ti", 0.0216, 0.7386, 0.8304], ["O", 0.0094, 0.5784, 0.8521], ["O", 0.016, 0.6164, 0.7985], ["Ti", 0.4383, 0.0638, 0.7298], ["O", 0.9223, 0.2714, 0.8604], ["O", 0.7542, 0.3698, 0.8154], ["O", 0.038, 0.038, 0.7413], ["O", 0.4124, 0.602, 0.6902], ["Ti", 0.3875, 0.7522, 0.7635], ["O", 0.4663, 0.9729, 0.6428], ["O", 0.1692, 0.8268, 0.9596], ["O", 0.6719, 0.3393, 0.6441], ["Y", 0.4279, 0.5352, 0.83], ["Ti", 0.7691, 0.7721, 0.8336], ["O", 0.7181, 0.5173, 0.9064], ["Ti", 0.6439, 0.991, 0.9373], ["O", 0.6, 0.5556, 0.7572], ["O", 0.383, 0.3634, 0.7993], ["O", 0.4914, 0.9943, 0.9604], ["O", 0.4959, 0.4098, 0.8555], ["O", 0.7535, 0.8707, 0.7547], ["Ti", 0.9262, 0.9147, 0.7752], ["O", 0.7049, 0.1142, 0.8006], ["O", 0.0304, 0.8141, 0.9086], ["Y", 0.964, 0.5944, 0.8973], ["O", 0.607, 0.7331, 0.8555], ["Ti", 0.6937, 0.0228, 0.7392], ["O", 0.3578, 0.1699, 0.6423], ["O", 0.7903, 0.65, 0.9606], ["O", 0.2081, 0.3506, 0.7386], ["O", 0.6569, 0.275, 0.8669], ["Y", 0.4861, 0.8185, 0.674], ["Ti", 0.662, 0.6072, 0.9338], ["Y", 0.8868, 0.1142, 0.8224], ["O", 0.8308, 0.1802, 0.6453], ["O", 0.4758, 0.1749, 0.6897], ["O", 0.8772, 0.6887, 0.644], ["O", 0.0293, 0.9995, 0.9593], ["Ti", 0.3466, 0.0052, 0.6664], ["O", 0.3194, 0.1297, 0.9603], ["Ti", 0.947, 0.4514, 0.8197], ["O", 0.1895, 0.0024, 0.687], ["Y", 0.4255, 0.4737, 0.7257], ["O", 0.2484, 0.5107, 0.8537], ["O", 0.8712, 0.1587, 0.7479], ["Y", 0.5918, 0.3921, 0.7876], ["Y", 0.2938, 0.5042, 0.933], ["O", 0.6745, 0.8898, 0.9629], ["O", 0.1414, 0.9211, 0.846], ["O", 0.8244, 0.1761, 0.9602], ["Ti", 0.0838, 0.9141, 0.7226], ["O", 0.9253, 0.7914, 0.807], ["O", 0.4981, 0.8464, 0.9145], ["Ti", 0.0424, 0.2043, 0.7322], ["O", 0.5083, 0.4848, 0.6411], ["O", 0.3585, 0.6525, 0.6402], ["Ti", 0.7986, 0.321, 0.944], ["O", 0.0429, 0.7361, 0.7035], ["O", 0.2129, 0.6614, 0.7537], ["Ti", 0.6851, 0.3409, 0.7232], ["O", 0.0399, 0.0692, 0.7957], ["O", 0.9284, 0.8789, 0.693], ["O", 0.9812, 0.7984, 0.7545], ["O", 0.4604, 0.7039, 0.7957], ["O", 0.5053, 0.2496, 0.7452], ["O", 0.1479, 0.2153, 0.8474], ["O", 0.8381, 0.381, 0.6974], ["Ti", 0.7541, 0.1827, 0.8835], ["O", 0.4711, 0.1675, 0.8126], ["O", 0.4832, 0.582, 0.9055], ["O", 0.6193, 0.4424, 0.6995]]}, "structure_after_r2scan": {"lattice_angstrom": [[9.567, 5.524, 0.0], [-9.567, 5.524, 0.0], [0.0, 0.0, 46.505]], "sites_fractional": [["Ga", 0.0021, 0.5013, 0.6033], ["Ga", 0.1702, 0.8367, 0.6042], ["Ga", 0.0016, 0.9997, 0.6024], ["Ga", 0.1712, 0.3376, 0.6018], ["Ga", 0.3379, 0.668, 0.6018], ["Ga", 0.339, 0.1676, 0.6023], ["Ga", 0.5073, 0.5018, 0.6011], ["Ga", 0.6672, 0.8358, 0.6054], ["Ga", 0.4997, 0.998, 0.6035], ["Ga", 0.6689, 0.3357, 0.603], ["Ga", 0.8409, 0.6711, 0.6052], ["Ga", 0.8354, 0.1681, 0.6046], ["N", 0.1692, 0.6684, 0.5904], ["N", 0.3355, 0.0004, 0.589], ["N", 0.171, 0.1688, 0.5897], ["N", 0.3393, 0.5017, 0.5882], ["N", 0.5034, 0.8353, 0.5891], ["N", 0.5042, 0.334, 0.5887], ["N", 0.674, 0.6722, 0.5907], ["N", 0.8342, 0.0022, 0.5902], ["N", 0.6678, 0.1671, 0.5905], ["N", 0.8352, 0.5026, 0.5898], ["N", 0.0044, 0.8349, 0.5892], ["N", 0.0019, 0.3338, 0.5896], ["Ga", 0.1668, 0.6672, 0.5479], ["Ga", 0.3334, 0.9996, 0.5474], ["Ga", 0.1672, 0.1667, 0.5476], ["Ga", 0.334, 0.5002, 0.5468], ["Ga", 0.5011, 0.834, 0.5475], ["Ga", 0.5006, 0.3331, 0.547], ["Ga", 0.6689, 0.6687, 0.5482], ["Ga", 0.8329, 0.0003, 0.5481], ["Ga", 0.6667, 0.1664, 0.5481], ["Ga", 0.8335, 0.5009, 0.5479], ["Ga", 0.0005, 0.8331, 0.5477], ["Ga", 0.9997, 0.333, 0.5477], ["N", 0.0, 0.5, 0.5337], ["N", 0.1667, 0.8333, 0.5337], ["N", 0.0, 0.0, 0.5337], ["N", 0.1667, 0.3333, 0.5337], ["N", 0.3333, 0.6667, 0.5337], ["N", 0.3333, 0.1667, 0.5337], ["N", 0.5, 0.5, 0.5337], ["N", 0.6667, 0.8333, 0.5337], ["N", 0.5, 0.0, 0.5337], ["N", 0.6667, 0.3333, 0.5337], ["N", 0.8333, 0.6667, 0.5337], ["N", 0.8333, 0.1667, 0.5337], ["Ga", 0.0, 0.5, 0.4916], ["Ga", 0.1667, 0.8333, 0.4916], ["Ga", 0.0, 0.0, 0.4916], ["Ga", 0.1667, 0.3333, 0.4916], ["Ga", 0.3333, 0.6667, 0.4916], ["Ga", 0.3333, 0.1667, 0.4916], ["Ga", 0.5, 0.5, 0.4916], ["Ga", 0.6667, 0.8333, 0.4916], ["Ga", 0.5, 0.0, 0.4916], ["Ga", 0.6667, 0.3333, 0.4916], ["Ga", 0.8333, 0.6667, 0.4916], ["Ga", 0.8333, 0.1667, 0.4916], ["N", 0.1667, 0.6667, 0.4779], ["N", 0.3333, 1.0, 0.4779], ["N", 0.1667, 0.1667, 0.4779], ["N", 0.3333, 0.5, 0.4779], ["N", 0.5, 0.8333, 0.4779], ["N", 0.5, 0.3333, 0.4779], ["N", 0.6667, 0.6667, 0.4779], ["N", 0.8333, 1.0, 0.4779], ["N", 0.6667, 0.1667, 0.4779], ["N", 0.8333, 0.5, 0.4779], ["N", 0.0, 0.8333, 0.4779], ["N", 1.0, 0.3333, 0.4779], ["Ga", 0.1667, 0.6667, 0.4358], ["Ga", 0.3333, 1.0, 0.4358], ["Ga", 0.1667, 0.1667, 0.4358], ["Ga", 0.3333, 0.5, 0.4358], ["Ga", 0.5, 0.8333, 0.4358], ["Ga", 0.5, 0.3333, 0.4358], ["Ga", 0.6667, 0.6667, 0.4358], ["Ga", 0.8333, 1.0, 0.4358], ["Ga", 0.6667, 0.1667, 0.4358], ["Ga", 0.8333, 0.5, 0.4358], ["Ga", 0.0, 0.8333, 0.4358], ["Ga", 1.0, 0.3333, 0.4358], ["N", 0.0, 0.5, 0.422], ["N", 0.1667, 0.8333, 0.422], ["N", 0.0, 0.0, 0.422], ["N", 0.1667, 0.3333, 0.422], ["N", 0.3333, 0.6667, 0.422], ["N", 0.3333, 0.1667, 0.422], ["N", 0.5, 0.5, 0.422], ["N", 0.6667, 0.8333, 0.422], ["N", 0.5, 0.0, 0.422], ["N", 0.6667, 0.3333, 0.422], ["N", 0.8333, 0.6667, 0.422], ["N", 0.8333, 0.1667, 0.422], ["Ga", 0.0, 0.5, 0.3799], ["Ga", 0.1667, 0.8333, 0.3799], ["Ga", 0.0, 0.0, 0.3799], ["Ga", 0.1667, 0.3333, 0.3799], ["Ga", 0.3333, 0.6667, 0.3799], ["Ga", 0.3333, 0.1667, 0.3799], ["Ga", 0.5, 0.5, 0.3799], ["Ga", 0.6667, 0.8333, 0.3799], ["Ga", 0.5, 0.0, 0.3799], ["Ga", 0.6667, 0.3333, 0.3799], ["Ga", 0.8333, 0.6667, 0.3799], ["Ga", 0.8333, 0.1667, 0.3799], ["N", 0.1667, 0.6667, 0.3662], ["N", 0.3333, 1.0, 0.3662], ["N", 0.1667, 0.1667, 0.3662], ["N", 0.3333, 0.5, 0.3662], ["N", 0.5, 0.8333, 0.3662], ["N", 0.5, 0.3333, 0.3662], ["N", 0.6667, 0.6667, 0.3662], ["N", 0.8333, 1.0, 0.3662], ["N", 0.6667, 0.1667, 0.3662], ["N", 0.8333, 0.5, 0.3662], ["N", 0.0, 0.8333, 0.3662], ["N", 1.0, 0.3333, 0.3662], ["H", 0.3333, 1.0, 0.3442], ["H", 0.1667, 0.1667, 0.3442], ["H", 0.3333, 0.5, 0.3442], ["H", 0.5, 0.8333, 0.3442], ["H", 0.6667, 0.6667, 0.3442], ["H", 0.6667, 0.1667, 0.3442], ["H", 0.8333, 0.5, 0.3442], ["H", 0.0, 0.8333, 0.3442], ["H", 1.0, 0.3333, 0.3442], ["Ga", 0.9915, 0.4962, 0.0002], ["Ga", 0.1643, 0.829, 0.9998], ["Ga", 0.0022, 0.9972, 0.9993], ["Ga", 0.1632, 0.3309, 0.0004], ["Ga", 0.3315, 0.6676, 0.0011], ["Ga", 0.3284, 0.1622, 0.9994], ["Ga", 0.4985, 0.5024, 0.9984], ["Ga", 0.6659, 0.8367, 0.0006], ["Ga", 0.4966, 0.9972, 0.0005], ["Ga", 0.6587, 0.3304, 0.0007], ["Ga", 0.827, 0.6638, 0.9997], ["Ga", 0.8316, 0.166, 0.0011], ["N", 0.1606, 0.6619, 0.0136], ["N", 0.33, 0.9966, 0.014], ["N", 0.1652, 0.1646, 0.0138], ["N", 0.3314, 0.4996, 0.0133], ["N", 0.4979, 0.833, 0.0146], ["N", 0.4933, 0.3327, 0.013], ["N", 0.6632, 0.6685, 0.0137], ["N", 0.8376, 0.0016, 0.0135], ["N", 0.6637, 0.1647, 0.0141], ["N", 0.8255, 0.4977, 0.0142], ["N", 0.9972, 0.8289, 0.013], ["N", 0.9972, 0.3328, 0.0142], ["Ga", 0.1657, 0.6661, 0.0557], ["Ga", 0.333, 0.9997, 0.0557], ["Ga", 0.1666, 0.1664, 0.0556], ["Ga", 0.3335, 0.4999, 0.0554], ["Ga", 0.4999, 0.8335, 0.0561], ["Ga", 0.4988, 0.3335, 0.0554], ["Ga", 0.666, 0.6667, 0.0555], ["Ga", 0.8345, 0.0004, 0.0557], ["Ga", 0.6662, 0.1664, 0.0559], ["Ga", 0.8323, 0.4999, 0.0558], ["Ga", 0.9996, 0.8327, 0.0554], ["Ga", 0.9999, 0.3335, 0.0559], ["N", 0.0, 0.5, 0.0696], ["N", 0.1667, 0.8333, 0.0696], ["N", 0.0, 0.0, 0.0696], ["N", 0.1667, 0.3333, 0.0696], ["N", 0.3333, 0.6667, 0.0696], ["N", 0.3333, 0.1667, 0.0696], ["N", 0.5, 0.5, 0.0696], ["N", 0.6667, 0.8333, 0.0696], ["N", 0.5, 0.0, 0.0696], ["N", 0.6667, 0.3333, 0.0696], ["N", 0.8333, 0.6667, 0.0696], ["N", 0.8333, 0.1667, 0.0696], ["Ga", 0.0, 0.5, 0.1117], ["Ga", 0.1667, 0.8333, 0.1117], ["Ga", 0.0, 0.0, 0.1117], ["Ga", 0.1667, 0.3333, 0.1117], ["Ga", 0.3333, 0.6667, 0.1117], ["Ga", 0.3333, 0.1667, 0.1117], ["Ga", 0.5, 0.5, 0.1117], ["Ga", 0.6667, 0.8333, 0.1117], ["Ga", 0.5, 0.0, 0.1117], ["Ga", 0.6667, 0.3333, 0.1117], ["Ga", 0.8333, 0.6667, 0.1117], ["Ga", 0.8333, 0.1667, 0.1117], ["N", 0.1667, 0.6667, 0.1255], ["N", 0.3333, 1.0, 0.1255], ["N", 0.1667, 0.1667, 0.1255], ["N", 0.3333, 0.5, 0.1255], ["N", 0.5, 0.8333, 0.1255], ["N", 0.5, 0.3333, 0.1255], ["N", 0.6667, 0.6667, 0.1255], ["N", 0.8333, 1.0, 0.1255], ["N", 0.6667, 0.1667, 0.1255], ["N", 0.8333, 0.5, 0.1255], ["N", 0.0, 0.8333, 0.1255], ["N", 1.0, 0.3333, 0.1255], ["Ga", 0.1667, 0.6667, 0.1675], ["Ga", 0.3333, 1.0, 0.1675], ["Ga", 0.1667, 0.1667, 0.1675], ["Ga", 0.3333, 0.5, 0.1675], ["Ga", 0.5, 0.8333, 0.1675], ["Ga", 0.5, 0.3333, 0.1675], ["Ga", 0.6667, 0.6667, 0.1675], ["Ga", 0.8333, 1.0, 0.1675], ["Ga", 0.6667, 0.1667, 0.1675], ["Ga", 0.8333, 0.5, 0.1675], ["Ga", 0.0, 0.8333, 0.1675], ["Ga", 1.0, 0.3333, 0.1675], ["N", 0.0, 0.5, 0.1813], ["N", 0.1667, 0.8333, 0.1813], ["N", 0.0, 0.0, 0.1813], ["N", 0.1667, 0.3333, 0.1813], ["N", 0.3333, 0.6667, 0.1813], ["N", 0.3333, 0.1667, 0.1813], ["N", 0.5, 0.5, 0.1813], ["N", 0.6667, 0.8333, 0.1813], ["N", 0.5, 0.0, 0.1813], ["N", 0.6667, 0.3333, 0.1813], ["N", 0.8333, 0.6667, 0.1813], ["N", 0.8333, 0.1667, 0.1813], ["Ga", 0.0, 0.5, 0.2234], ["Ga", 0.1667, 0.8333, 0.2234], ["Ga", 0.0, 0.0, 0.2234], ["Ga", 0.1667, 0.3333, 0.2234], ["Ga", 0.3333, 0.6667, 0.2234], ["Ga", 0.3333, 0.1667, 0.2234], ["Ga", 0.5, 0.5, 0.2234], ["Ga", 0.6667, 0.8333, 0.2234], ["Ga", 0.5, 0.0, 0.2234], ["Ga", 0.6667, 0.3333, 0.2234], ["Ga", 0.8333, 0.6667, 0.2234], ["Ga", 0.8333, 0.1667, 0.2234], ["N", 0.1667, 0.6667, 0.2372], ["N", 0.3333, 1.0, 0.2372], ["N", 0.1667, 0.1667, 0.2372], ["N", 0.3333, 0.5, 0.2372], ["N", 0.5, 0.8333, 0.2372], ["N", 0.5, 0.3333, 0.2372], ["N", 0.6667, 0.6667, 0.2372], ["N", 0.8333, 1.0, 0.2372], ["N", 0.6667, 0.1667, 0.2372], ["N", 0.8333, 0.5, 0.2372], ["N", 0.0, 0.8333, 0.2372], ["N", 1.0, 0.3333, 0.2372], ["H", 0.3333, 1.0, 0.2591], ["H", 0.1667, 0.1667, 0.2591], ["H", 0.3333, 0.5, 0.2591], ["H", 0.5, 0.8333, 0.2591], ["H", 0.6667, 0.6667, 0.2591], ["H", 0.6667, 0.1667, 0.2591], ["H", 0.8333, 0.5, 0.2591], ["H", 0.0, 0.8333, 0.2591], ["H", 1.0, 0.3333, 0.2591], ["O", 0.3878, 0.9247, 0.697], ["Y", 0.8375, 0.9954, 0.6718], ["O", 0.4555, 0.2578, 0.9094], ["O", 0.8749, 0.3645, 0.9084], ["O", 0.4911, 0.9436, 0.7535], ["O", 0.8906, 0.7174, 0.8595], ["O", 0.1089, 0.0578, 0.9049], ["O", 0.0195, 0.1829, 0.6938], ["O", 0.2623, 0.9885, 0.741], ["O", 0.9391, 0.4649, 0.962], ["O", 0.6526, 0.1552, 0.7267], ["O", 0.6741, 0.0612, 0.8543], ["O", 0.7862, 0.4455, 0.7529], ["Ti", 0.3074, 0.7998, 0.935], ["O", 0.4873, 0.6947, 0.743], ["Y", 0.007, 0.1566, 0.9317], ["O", 0.1452, 0.3367, 0.9047], ["Y", 0.1743, 0.1715, 0.6662], ["Ti", 0.6188, 0.711, 0.7751], ["O", 0.18, 0.8601, 0.644], ["O", 0.5008, 0.5213, 0.9586], ["O", 0.7927, 0.0579, 0.9089], ["O", 0.6504, 0.614, 0.8102], ["O", 0.0034, 0.0032, 0.6416], ["Ti", 0.8351, 0.3431, 0.6597], ["Ti", 0.1255, 0.3436, 0.8659], ["Ti", 0.3645, 0.502, 0.6577], ["O", 0.6335, 0.3006, 0.9609], ["O", 0.6625, 0.8544, 0.6445], ["O", 0.3199, 0.9726, 0.9186], ["O", 0.8968, 0.9494, 0.8571], ["Ti", 0.4634, 0.1429, 0.9358], ["Ti", 0.633, 0.1716, 0.8253], ["O", 0.7329, 0.774, 0.914], ["O", 0.7699, 0.8828, 0.8057], ["Ti", 0.0125, 0.8064, 0.6689], ["O", 0.6754, 0.9481, 0.7044], ["O", 0.0107, 0.3411, 0.8088], ["Y", 0.0044, 0.6181, 0.7475], ["O", 0.1987, 0.3551, 0.6413], ["Ti", 0.5837, 0.3693, 0.8828], ["O", 0.9799, 0.4813, 0.6425], ["Ti", 0.5217, 0.3404, 0.6695], ["O", 0.1558, 0.3249, 0.9613], ["Ti", 0.0243, 0.9214, 0.8757], ["O", 0.3631, 0.3509, 0.684], ["O", 0.3286, 0.6798, 0.9615], ["Y", 0.2611, 0.1587, 0.8167], ["Ti", 0.5855, 0.7529, 0.8941], ["O", 0.634, 0.1507, 0.9191], ["Ti", 0.144, 0.9553, 0.9348], ["O", 0.1928, 0.6585, 0.9135], ["Ti", 0.0223, 0.7354, 0.8308], ["O", 0.0099, 0.5749, 0.8524], ["O", 0.0189, 0.6159, 0.7988], ["Ti", 0.4411, 0.064, 0.7298], ["O", 0.9275, 0.2677, 0.8615], ["O", 0.7571, 0.3668, 0.8148], ["O", 0.0403, 0.0401, 0.7417], ["O", 0.4146, 0.6031, 0.6906], ["Ti", 0.3899, 0.7524, 0.7638], ["O", 0.4674, 0.9725, 0.6427], ["O", 0.1704, 0.8235, 0.9596], ["O", 0.6727, 0.3406, 0.6439], ["Y", 0.4294, 0.5329, 0.8304], ["Ti", 0.7709, 0.768, 0.8343], ["O", 0.721, 0.5122, 0.9072], ["Ti", 0.6452, 0.9876, 0.9375], ["O", 0.6009, 0.5561, 0.7578], ["O", 0.3863, 0.361, 0.8001], ["O", 0.4933, 0.9925, 0.9603], ["O", 0.5036, 0.4119, 0.8559], ["O", 0.7551, 0.8745, 0.7553], ["Ti", 0.9283, 0.9158, 0.7761], ["O", 0.7077, 0.1105, 0.7999], ["O", 0.0303, 0.8102, 0.9088], ["Y", 0.9661, 0.5905, 0.8978], ["O", 0.6087, 0.7315, 0.8555], ["Ti", 0.6974, 0.0233, 0.7402], ["O", 0.3588, 0.1705, 0.6423], ["O", 0.7946, 0.6507, 0.9607], ["O", 0.2118, 0.3519, 0.7388], ["O", 0.6616, 0.2735, 0.8665], ["Y", 0.4889, 0.8189, 0.6746], ["Ti", 0.6655, 0.605, 0.934], ["Y", 0.8888, 0.1117, 0.8235], ["O", 0.83, 0.1804, 0.6452], ["O", 0.4769, 0.1759, 0.6895], ["O", 0.8796, 0.693, 0.6441], ["O", 0.0304, 0.9975, 0.9594], ["Ti", 0.3501, 0.0074, 0.6662], ["O", 0.3213, 0.1295, 0.9601], ["Ti", 0.9496, 0.4504, 0.8197], ["O", 0.1909, 0.0003, 0.6868], ["Y", 0.4294, 0.4748, 0.7259], ["O", 0.253, 0.511, 0.8547], ["O", 0.875, 0.1615, 0.748], ["Y", 0.5942, 0.3922, 0.7878], ["Y", 0.2989, 0.4995, 0.9338], ["O", 0.6741, 0.8831, 0.9625], ["O", 0.1423, 0.9162, 0.8466], ["O", 0.8238, 0.1723, 0.9603], ["Ti", 0.0845, 0.9158, 0.7228], ["O", 0.9287, 0.7911, 0.8073], ["O", 0.4994, 0.8433, 0.9144], ["Ti", 0.0455, 0.2059, 0.7323], ["O", 0.5097, 0.4863, 0.6412], ["O", 0.361, 0.6532, 0.6405], ["Ti", 0.7989, 0.3177, 0.9441], ["O", 0.0445, 0.7361, 0.7038], ["O", 0.2149, 0.6614, 0.754], ["Ti", 0.6871, 0.3416, 0.7236], ["O", 0.0429, 0.0686, 0.7966], ["O", 0.9337, 0.8832, 0.6933], ["O", 0.9834, 0.8006, 0.7547], ["O", 0.4625, 0.7027, 0.796], ["O", 0.5077, 0.2543, 0.7448], ["O", 0.1537, 0.2164, 0.8477], ["O", 0.8364, 0.3767, 0.6972], ["Ti", 0.7576, 0.1804, 0.8837], ["O", 0.474, 0.1642, 0.8123], ["O", 0.4852, 0.578, 0.9054], ["O", 0.6226, 0.4443, 0.6994]]}, "definitions": "The barrier for holes is the channel's valence edge less the insulator's, and that for electrons is the insulator's conduction edge less the channel's. By our own rule, the glass's valence edge passes over one filled level for every 20 anions, which in oxides usually puts it 0.2 to 0.7 eV under the highest, and with nitrogen can put it further. Its conduction edge passes over up to as many empty levels that are spread over fewer than ten atoms.", "run_times": ["r²SCAN and HSE06 on the channel's crystal (4 atoms): 11 s on 16 vCPUs (Intel Xeon).", "melt, quench and vibrations of the glass with PET-MAD, 6 runs (97 atoms): 1,514 to 4,468 s each on 4 vCPUs (AMD EPYC).", "r²SCAN relaxation of the glass in the DFT code, 6 runs (97 atoms): 209 to 408 s each on 16 vCPUs (AMD EPYC).", "levels of the glass in the DFT code, once with HSE06 and twice with dielectric-dependent PBE0, 6 runs (97 atoms): 216 to 552 s each on 16 vCPUs (AMD EPYC, Intel Xeon).", "melt and quench of the insulator on the channel with PET-MAD, 10 runs (291 atoms): 898 to 1,803 s each on 16 vCPUs (AMD EPYC, Intel Xeon).", "r²SCAN relaxation of the stack in the DFT code, 10 runs (381 atoms): 363 to 919 s each on 16 vCPUs (AMD EPYC, Intel Xeon)."]}